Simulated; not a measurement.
{"material": "amorphous C₇₈B₉Si₈N₅ at 3.133 g/cm³", "nominal_atomic_percent": {"B": 9.0, "C": 78.0, "N": 5.0, "Si": 8.0}, "how_its_cells_were_made": "Learned potentials (NEPs) cooled 6 melts of about 100 atoms (starting temperature 4800 to 5700 K) at 10 to 48 K/ps, at the stated density. Of several coolings of each, the amorphous one of lowest energy was annealed by the learned potential PET-MAD. The amorphous ones were 6 from NEP89. VASP, in r²SCAN+rVV10 without spin, then relaxed each glass's atoms at 0 K. Springs hindered gas molecules from forming while it was hot. The density is an input. So fast a quench leaves far more dangling bonds than a real film has, and the composition may really crystallise or unmix.", "cell": "Number 2 of 6. One cell's values scatter about the glass's.", "atoms_in_the_cell": {"B": 9, "C": 78, "N": 5, "Si": 8}, "structure": {"method": "A learned potential's quench, last relaxed in r²SCAN+rVV10 by our DFT code.", "cubic_cell_side_angstrom": 8.897, "positions_angstrom": {"B": [[3.72, 0.66, 1.14], [6.25, 2.26, 6.12], [0.37, 4.29, 7.15], [6.72, 6.91, 2.59], [5.65, 3.89, 1.85], [6.76, 0.04, 4.3], [0.53, 2.12, 6.44], [0.43, 3.07, 0.28], [4.58, 5.21, 0.79]], "C": [[7.21, 2.41, 3.02], [3.22, 2.62, 6.67], [5.21, 6.43, 2.94], [2.7, 5.56, 3.29], [7.83, 6.72, 7.21], [6.94, 1.33, 7.21], [0.53, 6.86, 1.68], [4.56, 8.73, 2.15], [4.29, 0.24, 3.53], [2.51, 7.57, 3.86], [8.79, 6.97, 8.22], [1.13, 0.68, 0.21], [1.09, 7.18, 4.15], [2.82, 6.99, 2.49], [1.22, 7.05, 7.87], [3.54, 2.12, 1.47], [7.56, 6.07, 4.79], [6.48, 6.34, 7.68], [5.29, 5.59, 5.58], [4.72, 6.52, 4.42], [4.66, 0.62, 7.77], [1.99, 2.14, 7.36], [2.15, 0.71, 8.11], [7.78, 1.35, 0.87], [8.24, 6.63, 5.86], [1.77, 4.66, 7.9], [6.91, 3.87, 2.8], [5.97, 0.41, 1.97], [6.26, 4.14, 4.11], [3.51, 0.11, 8.63], [3.57, 4.62, 2.63], [1.37, 0.1, 1.51], [6.55, 0.74, 0.65], [0.66, 7.02, 5.47], [0.48, 3.57, 5.68], [3.18, 0.47, 5.57], [3.16, 8.83, 4.2], [7.07, 6.74, 1.09], [8.44, 6.78, 0.69], [2.72, 2.73, 4.25], [2.16, 5.37, 0.26], [2.25, 6.88, 0.04], [3.63, 7.43, 8.49], [4.04, 7.24, 6.99], [2.94, 6.44, 6.22], [8.22, 1.91, 2.1], [4.31, 8.74, 6.44], [4.99, 3.5, 4.53], [2.76, 5.07, 6.86], [5.4, 1.06, 4.06], [6.1, 6.78, 0.15], [3.1, 3.15, 0.41], [0.52, 2.87, 1.94], [4.64, 6.8, 0.54], [1.47, 4.73, 3.59], [8.3, 1.49, 7.41], [4.74, 4.23, 5.8], [4.71, 2.66, 2.34], [6.06, 0.75, 8.22], [4.32, 7.27, 2.02], [8.07, 4.74, 2.82], [3.52, 1.92, 5.41], [3.91, 3.39, 3.46], [0.2, 6.93, 3.07], [7.91, 6.14, 3.38], [3.25, 6.42, 4.6], [3.43, 4.03, 6.4], [1.64, 7.12, 6.51], [5.41, 6.58, 6.68], [6.52, 5.2, 4.93], [5.04, 2.06, 5.06], [0.4, 4.19, 2.72], [1.83, 3.17, 8.45], [3.1, 4.53, 1.02], [8.8, 1.38, 8.77], [5.84, 1.7, 2.81], [1.84, 7.46, 1.4], [1.63, 3.74, 4.64]], "N": [[8.34, 3.97, 8.25], [5.7, 3.53, 6.84], [5.57, 4.05, 0.33], [6.94, 8.47, 2.81], [4.88, 5.14, 2.29]], "Si": [[2.02, 1.77, 2.58], [1.58, 0.15, 6.42], [4.5, 2.79, 8.06], [7.83, 2.73, 4.87], [8.7, 0.61, 4.96], [5.62, 7.92, 5.42], [8.73, 0.07, 2.69], [6.73, 4.43, 8.03]]}}, "density": {"method": "It's an input.", "g_per_cm3": 3.13}, "pressure": {"method": "The static pressure at that density, in r²SCAN+rVV10 by our DFT code.", "known_error": "It was within 1.5 GPa of VASP's in 19 films. It depends on the quench, and isn't a prediction of a deposited film's stress.", "caution": "Some of these results are doubtful; see the notes after them.", "gpa": 12.5, "notes_on_the_results": {"caution": ["At this density the quenched network is strongly compressed, so the values below aren't those of a film that is free of stress."]}}, "thermal_conductivity": {"method": "Calculated by the harmonic theory of Allen and Feldman, in r²SCAN+rVV10 without spin, by our plane-wave PAW DFT code. That relaxed the cell's atoms again at its volume, to 0.003 eV/Å, and found its force constants by perturbation theory, at 500 eV and the k-point (¼, ¼, ¼). They were interpolated to 4×4×4 wavevectors. The long-ranged forces of the Born charges are left out in this cell, where the filled and empty levels at that k-point, which may be a defect's, lie within 0.5 eV, and the levels there are smeared by 0.05 eV. A mode's diffusivity sums its couplings to the others by the heat flux, and we gave that sum's delta function a Gaussian's standard deviation of 2.7 meV, which is four spacings of the lower half of the modes. The modes have Bose–Einstein statistics, and the structure is frozen at every temperature. Anharmonicity, the long free paths of sound waves, any electrons' heat and a film's interfaces are left out.", "known_error": "It failed its check, and can read far too low. For 17 films of silicon nitride, silicon and carbon at room temperature, it gave a median 0.7 of the measured value, and 0.4 to 1.0 for eight in ten. It told them apart no better than one constant does. Hydrogenated silicon came out at a third of the measured value, and a bulk diamond-like carbon at under a tenth. Three carbon films read 0.8 to 1.5 at room temperature, and 0.4 to 0.9 at 100 K.", "cautions": ["Some of these results are doubtful; see the notes after them."], "at_300_k_w_per_m_k": 1.92, "along_x_y_and_z_at_300_k_w_per_m_k": [2.13, 1.38, 2.26], "by_temperature_w_per_m_k": {"100 K": 0.411, "150 K": 0.796, "200 K": 1.2, "250 K": 1.59, "300 K": 1.92, "400 K": 2.44, "500 K": 2.78, "600 K": 3.02}, "notes_on_the_results": {"cautions": ["In this cell, halving or doubling the Gaussian changes the value at 100 K by 29%."]}}, "run_times": ["r²SCAN+rVV10 relaxation, perturbation theory and Allen–Feldman sums in our DFT code (100 atoms): 277 s on 16 vCPUs (AMD EPYC)."]}